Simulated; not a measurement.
{"formula": "MgBeSi2P4", "space_group": "I-4", "property": "point defect", "of": {"defect": "Be on Mg's site"}, "method": {"name": "r²SCAN supercell at one k-point, searched from several starting structures in PBEsol, corrected for its size, and set against HSE06's band edges", "program": "VASP 6.6.1, with our DFT code for the band edges and the permittivity, and pydefect 0.10.1 for the correction", "known_error": "This sort of defect wasn't checked systematically, but donors' levels deeper than 0.1 eV were 0.4 eV from measured ones on average, and anion vacancies' 0.6 eV; formation energies were 0.5 eV off for Schottky and Frenkel pairs, nearly all in halides, and a like calculation of neutral oxygen vacancies was 0.8 eV off."}, "notes": ["Charges from +2 to −2 were calculated, in a supercell of 48 atoms whose images lie 10.0 Å apart. There, at one mean-value k-point, away from Γ, VASP relaxed 15 defect structures with PBEsol, and then, with r²SCAN, the best at each charge that the defect held. A relaxation stops, often at its first step in the second functional, once it is predicted to gain under 4 meV more in the first or 8 meV in the second, and that gain is counted. One that runs out of steps may have up to 50 meV left. The size correction (after Kumagai and Oba) uses a static permittivity of 10.1 to 10.4 by axis.", "An electron that might trap itself beside it wasn't sought. Only the nearest neighbours are listed, so longer bonds may be left out.", "The remaining notes are on the crystal's structure and ground state.", "The gap in r²SCAN is typically 20 to 30% too narrow, by our tests."], "caution": "Some of these results are doubtful; see the notes after them.", "values": {"host_band_gap_eV": 1.98, "stable_charges": [0], "transition_levels": [], "formation_energy_with_fermi_level_at_valence_band_top_eV": {"+2": 0.67, "0": -0.09}, "formation_energy_with_fermi_level_in_mid_gap_eV": -0.09, "growth_for_these_energies": {"favours_the_defect": "most", "chemical_potentials_from_elements_at_0_K_eV": {"Be": -0.71, "Mg": -1.01}, "in_equilibrium_with": ["the phases into which the crystal would decompose, in its place", "solid BeSiP₂ from the Materials Project", "solid MgSiP₂ from the Materials Project"]}}, "structure": {"cell": {"a": 5.368, "c": 10.417}, "sites": [["Mg", "2a", 0, 0, 0], ["Be", "2c", 0, 0.5, 0.25], ["Si", "2b", 0, 0, 0.5], ["Si", "2d", 0, 0.5, 0.75], ["P", "8g", 0.2288, 0.2354, 0.3657]], "relaxed_in": "r²SCAN", "starting_structure": "a calculated one from the Open Quantum Materials Database"}, "ground_state": {"method": "r²SCAN", "program": "our DFT code", "energy_above_hull_meV_per_atom": 54, "magnetic_order": "none"}, "notes_on_the_results": {"notes": ["Aligned by the mean electrostatic potential, HSE06's valence-band top lies 0.33 eV below r²SCAN's, and its conduction-band bottom 0.07 eV above r²SCAN's, whose gap is 1.58 eV with the supercell's settings. Unless it is said below, a deep level stays put while those edges move, so its depth changes by that edge's shift.", "The defect is neutral at every Fermi level, with no level in the gap. No positive state was found to be stable in the gap (though the crossing (+2/0) lies only 0.38 eV inside the valence band).", "At a charge of 0, it has 4 P at 2.22 Å, where Mg had 4 P at 2.47 Å.", "At a charge of +2 it or the atoms near it can rearrange, but the best such structure that was found misses being stable by 0.77 eV where it comes nearest: it has 4 P at 2.17 to 2.28 Å, where Mg had 4 P at 2.47 Å, and one P atom has moved 0.9 Å off its site, and two P have formed a bond of 2.29 Å.", "These energies put the crystal 54 meV per atom above its competing phases of other formulas, so it is taken as level with them, which narrows the chemical potentials' range or fixes them.", "No growth is in equilibrium with so unstable a crystal. Its own atoms' chemical potentials are on average 0.05 eV higher than those that are used, and one element's may be many times that, which would shift the formation energies, but not the levels. When neutral it costs about nothing, so it mixes freely with the host."]}, "run_times": {"this_property": ["Our DFT code, r²SCAN single point (8 atoms, 75 k-points): 4 s on 4 vCPUs (Intel Xeon 6975P-C).", "Our DFT code, HSE06 single point with band energies (8 atoms, 75 k-points, bands at 4 k-points): 44 s on 16 vCPUs (Intel Xeon).", "Our DFT code, r²SCAN single point with band energies (8 atoms, 128 k-points, bands at 4 k-points): 4 s on 4 vCPUs (AMD EPYC 9R45).", "Our DFT code, r²SCAN DFPT Γ-point phonons, permittivity and Born charges with their ground state (8 atoms, 5×5×5 k-mesh, further k-points of its own for the field's response): 52 s on 4 vCPUs (Intel Xeon 6975P-C).", "pydefect, finite-size charge corrections, 13 runs: 2 to 3 s each on 4 vCPUs, summing to 31 s.", "Its runs, timed or not, include those on the perfect crystal, and any on an element, but not those behind its hull of competing phases."]}}